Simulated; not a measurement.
{"formula": "LiBaCuF6", "space_group": "P312", "property": "band gap", "method": {"name": "HSE06, without phonons or spin–orbit coupling", "program": "dft", "known_error": "In our tests on 44 magnetic insulators of 3d metals, HSE06 missed the measured gap, mostly an edge of absorption, by 0.7 eV on average, and was usually too wide."}, "notes": ["Whether the gap is direct is judged in the zone of the magnetic cell, which is twice as large as the crystal's primitive cell and folds its bands.", "Excitations within a partly filled d shell can absorb light far below this gap.", "The remaining notes are on the crystal's structure and ground state.", "r²SCAN can choose the wrong magnetic order, or give one to a crystal that really has none."], "values": {"band_gap_eV": 4.15, "gap_type": "indirect", "least_direct_gap_eV": 4.2}, "structure": {"cell": {"a": 5.191, "c": 5.552}, "sites": [["Li", "1a", 0, 0, 0], ["Ba", "1d", "1/3", "2/3", 0.5], ["Cu", "1e", "2/3", "1/3", 0], ["F", "6l", 0.3519, 0.0559, 0.1965]], "relaxed_in": "r²SCAN", "starting_structure": "a calculated one from the Alexandria database"}, "ground_state": {"method": "r²SCAN", "program": "dft", "energy_above_hull_meV_per_atom": 21, "band_gap_eV": 2.18, "magnetic_order": "antiferromagnetic"}, "run_times": {"this_property": ["HSE06 single point with band energies (18 atoms, 32 k-points, bands at 5 k-points, spin-polarised): 83 s on 16 vCPUs (AMD EPYC)."]}}